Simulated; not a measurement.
{"formula": "MgAg9Ga2", "space_group": "P4/mmm", "property": "optical response and colour of a metal", "method": {"name": "r²SCAN", "program": "dft", "known_error": "In our tests on 21 metals, its reflectance near 633 nm missed the measured one by 4 percentage points in the median, but by 19 to 28 in copper, TiN and AuAl₂, and in an earlier test by 38 in VN."}, "notes": ["The spectrum is that of independent particles, without local fields or spin–orbit coupling. The free electrons' damping isn't calculated, but taken as 0.1 eV. The transitions between bands are smeared by 0.1 eV, and their lifetimes, which would smooth peaks and dips, are left out.", "A reflectance is a flat surface's at normal incidence, and the colour is that of its mirror reflection in daylight. They and ε are means over polarisations. The film is free-standing and has that mean ε, and the sunlight is AM1.5G. The sphere is far smaller than the wavelength, and a value for a range is a mean over photon energy. The dip is the lowest clear local minimum from 390 to 750 nm, and its place is only rough.", "r²SCAN puts the filled d bands of Ag too high, so any transitions from them begin too low, in a true metal by some tenths of an eV.", "The lowest plasmon is taken as the first energy at which ε₁ rises through zero with an ε₂ under 2, or under 5 if that zero is sharp."], "structure": {"cell": {"a": 4.102, "c": 12.201}, "sites": [["Mg", "1a", 0, 0, 0], ["Ag", "1c", 0.5, 0.5, 0], ["Ag", "2e", 0, 0.5, 0.5], ["Ag", "2h", 0.5, 0.5, 0.3352], ["Ag", "4i", 0, 0.5, 0.1697], ["Ga", "2g", 0, 0, 0.335]], "relaxed_in": "r²SCAN", "starting_structure": "a calculated one from the Alexandria database"}, "values": {"unscreened_plasma_energy_of_free_electrons_eV": 7.12, "least_unscreened_plasma_energy_over_polarisations_eV": 6.5, "polarisation_of_plasmon_and_onset": "across c", "lowest_plasmon_eV": null, "interband_onset_eV": null, "reflectance_percent": {"450 nm": 61, "550 nm": 86, "633 nm": 92, "650 nm": 92}, "permittivity_at_633_nm": {"ε1": -20, "ε2": 4.0}, "dip_in_reflectance": {"wavelength_nm": 410, "reflectance_percent": 50}, "interband_ε2": {"0.5 eV": 100, "0.75 eV": 51, "1 eV": 26, "1.25 eV": 17, "1.5 eV": 11, "2 eV": 3.1, "3 eV": 6.3, "5 eV": 3.8}, "plasmonic_quality_−ε1/ε2_at_633_nm": 4.9, "colour_CIELAB": {"L*": 94, "a*": -2, "b*": 19, "C*": 19}, "sunlight_absorbed_by_an_opaque_piece_percent": 15, "daylight_through_a_10_nm_film_percent": 48, "width_of_hyperbolic_range_eV": 0.0, "absorption_of_a_small_sphere_in_water_um2_per_um3": {"400 to 700 nm": 28, "700 to 1350 nm": 1.2}, "mean_interband_ε2_from_800_to_2500_nm": 35}, "ground_state": {"method": "r²SCAN", "program": "dft", "energy_above_hull_meV_per_atom": 25, "magnetic_order": "none"}, "notes_on_the_results": {"notes": ["The free electrons' plasma energy is 7.12 eV (7.4 across c and 6.5 along c). The plasmon is given for light polarised across c, where the crystal conducts best. That polarisation's ε₁ first rises through zero at 7.85 eV, but with an ε₂ of 2.2 that is too damped to count as a plasmon. With such a loss a zero counts only if its width is under a fifth of its energy, and this one's width is more than that energy. That polarisation has no plasmon up to 22 eV.", "Up to 8 eV, the mean ε₂ of the transitions between bands has a local peak of 6.9 at 3.1 eV. For light polarised across c, the ε₂ of the transitions between bands is already over 1 at 0.3 eV, the lowest energy that is looked at, so no onset is given.", "Between 0.5 and 5 eV, a small sphere of it in water absorbs with its most prominent peak at 2.80 eV, where its cross-section for each volume is 60 μm² per μm³ and ε is −4.5 + 4.8i. By 5 eV that cross-section has risen further, to 114. The sphere's plasmon needs ε₁ near −3.5 and a small ε₂.", "From 7.71 eV to 7.85 eV, ε₁ is negative for one polarisation and positive for another. But to count as hyperbolic it has to be larger in size than ε₂ in both, and no such range is 0.05 eV wide. Within that stretch it comes nearest at 7.75 eV, where ε is −0.03 + 2.2i across c and 0.03 + 2.2i along c."]}, "run_times": {"this_property": ["r²SCAN single point with independent-particle optics (12 atoms, 288 k-points, 168 bands, k·p interpolation between the k-points): 3.9 min on 4 vCPUs (Intel Xeon)."]}}